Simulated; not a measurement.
{"series": "recombinative desorption, as the cover of the other sites changes (reaction: Cl* + H* → HCl(g); crystal: Si; face: (001)-2×1; strain: strained by −3.0% in its plane; at neighbouring atoms of two dimers in one row (Si–Cl and Si–H))", "what_changes": "the cover of the other sites", "about": "These values are gathered from the members' own records, and the series may have further members that aren't given here. A pair of members is compared in the methods that have both. The methods disagree on it if two put it in opposite orders, each by more than any stated margin, and it's otherwise too close to tell if one is within that margin. Signs are counted likewise. A percentage is null where the mean size is within the margin. Agreement between methods doesn't show that they're right.", "quantities": [{"quantity": "the largest rise on the whole way from the reactants to the products, any desorption included, in eV", "methods_and_checks": [{"for": ["H"], "about": "Plane-wave PAW DFT on slabs in the DFT code, with no zero-point terms. A learned potential proposed the structures, r²SCAN+rVV10 converged them, and any other method is a single point on those. This sort of step missed our check against measurements. Against 6 measured barriers to the desorption of H₂ from Si, Ge and diamond, and of HCl and HBr from Ge, with zero-point terms added and the lowest of our mechanisms for each, r²SCAN+rVV10 was off by 0.33 eV on average (15% of their mean size), and too high in 4. On the same structures the error was 0.34 eV (15%) in HSE06-D3(BJ), 0.43 eV (19%) in rev-vdW-DF2, 0.49 eV (21%) in RPBE. Of 8 differences over 0.3 eV between those cases, r²SCAN+rVV10 had the right sign in 8, and was off by 0.63 eV (39%) on average. Most of the references rest on desorption peaks with an assumed prefactor, and are uncertain by about 15%. The largest misses, on diamond, are each for one mechanism. RPBE has no dispersion term, so can put a state that dispersion binds, as it does a large adsorbed molecule, far too high. The methods' agreement is therefore also counted without it. A value “on a cluster” is a hybrid's on the slab, corrected to the named method on a cluster that is cut from it, and so isn't independent of that hybrid's."}, {"for": ["none"], "about": "Plane-wave PAW DFT on slabs in the DFT code, with no zero-point terms. A learned potential proposed the structures, r²SCAN+rVV10 converged them, and any other method is a single point on those. This sort of step missed our check against measurements. Against 6 measured barriers to the desorption of H₂ from Si, Ge and diamond, and of HCl and HBr from Ge, with zero-point terms added and the lowest of our mechanisms for each, r²SCAN+rVV10 was off by 0.33 eV on average (15% of their mean size), and too high in 4. On the same structures the error was 0.34 eV (15%) in HSE06-D3(BJ), 0.43 eV (19%) in rev-vdW-DF2, 0.49 eV (21%) in RPBE. Of 8 differences over 0.3 eV between those cases, r²SCAN+rVV10 had the right sign in 8, and was off by 0.63 eV (39%) on average. Most of the references rest on desorption peaks with an assumed prefactor, and are uncertain by about 15%. The largest misses, on diamond, are each for one mechanism. RPBE has no dispersion term, so can put a state that dispersion binds, as it does a large adsorbed molecule, far too high. The methods' agreement is therefore also counted without it."}], "members": [{"member": "H", "note": "Its own record lists a doubt.", "r²SCAN+rVV10": 3.2, "HSE06-D3(BJ)": 3.2, "rev-vdW-DF2": 3.14, "RPBE": 2.8}, {"member": "none", "note": "No saddle was found. Its own record lists a doubt.", "r²SCAN+rVV10": 2.64, "HSE06-D3(BJ)": 2.54, "rev-vdW-DF2": 2.19, "RPBE": 1.83}], "agreement": {"margin": 0.03, "all methods but RPBE": {"on_each_member's_sign": {"agree": 2, "disagree": 0}, "on_each_pair's_order": {"agree": 1, "disagree": 0}}, "all methods": {"on_each_member's_sign": {"agree": 2, "disagree": 0}, "on_each_pair's_order": {"agree": 1, "disagree": 0}}, "HSE06-D3(BJ) against r²SCAN+rVV10": {"on_each_member's_sign": {"agree": 2, "disagree": 0}, "on_each_pair's_order": {"agree": 1, "disagree": 0}, "mean_difference": -0.05, "mean_absolute_difference_as_percent_of_the_mean_size": 1.7, "mean_absolute_difference_in_changes_between_members_as_percent_of_their_mean_size": 17.9}, "rev-vdW-DF2 against r²SCAN+rVV10": {"on_each_member's_sign": {"agree": 2, "disagree": 0}, "on_each_pair's_order": {"agree": 1, "disagree": 0}, "mean_difference": -0.255, "mean_absolute_difference_as_percent_of_the_mean_size": 8.7, "mean_absolute_difference_in_changes_between_members_as_percent_of_their_mean_size": 69.6}, "RPBE against r²SCAN+rVV10": {"on_each_member's_sign": {"agree": 2, "disagree": 0}, "on_each_pair's_order": {"agree": 1, "disagree": 0}, "mean_difference": -0.605, "mean_absolute_difference_as_percent_of_the_mean_size": 20.7, "mean_absolute_difference_in_changes_between_members_as_percent_of_their_mean_size": 73.2}}}, {"quantity": "the reaction energy, in eV", "methods_and_checks": [{"for": ["H"], "about": "Plane-wave PAW DFT on slabs in the DFT code, with no zero-point terms. A learned potential proposed the structures, r²SCAN+rVV10 converged them, and any other method is a single point on those. This sort of step missed our check against measurements. Against 6 measured barriers to the desorption of H₂ from Si, Ge and diamond, and of HCl and HBr from Ge, with zero-point terms added and the lowest of our mechanisms for each, r²SCAN+rVV10 was off by 0.33 eV on average (15% of their mean size), and too high in 4. On the same structures the error was 0.34 eV (15%) in HSE06-D3(BJ), 0.43 eV (19%) in rev-vdW-DF2, 0.49 eV (21%) in RPBE. Of 8 differences over 0.3 eV between those cases, r²SCAN+rVV10 had the right sign in 8, and was off by 0.63 eV (39%) on average. Most of the references rest on desorption peaks with an assumed prefactor, and are uncertain by about 15%. The largest misses, on diamond, are each for one mechanism. RPBE has no dispersion term, so can put a state that dispersion binds, as it does a large adsorbed molecule, far too high. The methods' agreement is therefore also counted without it. A value “on a cluster” is a hybrid's on the slab, corrected to the named method on a cluster that is cut from it, and so isn't independent of that hybrid's."}, {"for": ["none"], "about": "Plane-wave PAW DFT on slabs in the DFT code, with no zero-point terms. A learned potential proposed the structures, r²SCAN+rVV10 converged them, and any other method is a single point on those. This sort of step missed our check against measurements. Against 6 measured barriers to the desorption of H₂ from Si, Ge and diamond, and of HCl and HBr from Ge, with zero-point terms added and the lowest of our mechanisms for each, r²SCAN+rVV10 was off by 0.33 eV on average (15% of their mean size), and too high in 4. On the same structures the error was 0.34 eV (15%) in HSE06-D3(BJ), 0.43 eV (19%) in rev-vdW-DF2, 0.49 eV (21%) in RPBE. Of 8 differences over 0.3 eV between those cases, r²SCAN+rVV10 had the right sign in 8, and was off by 0.63 eV (39%) on average. Most of the references rest on desorption peaks with an assumed prefactor, and are uncertain by about 15%. The largest misses, on diamond, are each for one mechanism. RPBE has no dispersion term, so can put a state that dispersion binds, as it does a large adsorbed molecule, far too high. The methods' agreement is therefore also counted without it."}], "members": [{"member": "H", "note": "Its own record lists a doubt.", "r²SCAN+rVV10": 3.2, "HSE06-D3(BJ)": 3.2, "rev-vdW-DF2": 3.14, "RPBE": 2.78}, {"member": "none", "note": "Its own record lists a doubt.", "r²SCAN+rVV10": 2.64, "HSE06-D3(BJ)": 2.54, "rev-vdW-DF2": 2.19, "RPBE": 1.83}], "agreement": {"margin": 0.03, "all methods but RPBE": {"on_each_member's_sign": {"agree": 2, "disagree": 0}, "on_each_pair's_order": {"agree": 1, "disagree": 0}}, "all methods": {"on_each_member's_sign": {"agree": 2, "disagree": 0}, "on_each_pair's_order": {"agree": 1, "disagree": 0}}, "HSE06-D3(BJ) against r²SCAN+rVV10": {"on_each_member's_sign": {"agree": 2, "disagree": 0}, "on_each_pair's_order": {"agree": 1, "disagree": 0}, "mean_difference": -0.05, "mean_absolute_difference_as_percent_of_the_mean_size": 1.7, "mean_absolute_difference_in_changes_between_members_as_percent_of_their_mean_size": 17.9}, "rev-vdW-DF2 against r²SCAN+rVV10": {"on_each_member's_sign": {"agree": 2, "disagree": 0}, "on_each_pair's_order": {"agree": 1, "disagree": 0}, "mean_difference": -0.255, "mean_absolute_difference_as_percent_of_the_mean_size": 8.7, "mean_absolute_difference_in_changes_between_members_as_percent_of_their_mean_size": 69.6}, "RPBE against r²SCAN+rVV10": {"on_each_member's_sign": {"agree": 2, "disagree": 0}, "on_each_pair's_order": {"agree": 1, "disagree": 0}, "mean_difference": -0.615, "mean_absolute_difference_as_percent_of_the_mean_size": 21.1, "mean_absolute_difference_in_changes_between_members_as_percent_of_their_mean_size": 69.6}}}]}